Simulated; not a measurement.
{"formula": "Li3Y2PaTe6", "space_group": "C2/m", "property": "relaxed structure and formation energy", "method": {"name": "r²SCAN+rVV10", "program": "dft", "known_error": "On compounds of Pa to Cm in our tests, with or without rVV10, it missed over 50 measured formation enthalpies by 0.07 to 0.08 eV per atom and 147 volumes by 2.2% on average. Its competing phases and elements may have used any of our builds. Put on one zero, their energies agreed within 0.13 meV per atom in nine of ten, but about one magnetic run in fifty ended in another state."}, "notes": ["A learned potential took the relaxation's first steps, and DFT finished it. No distortion of lower symmetry was looked for, except any that an order of spins or orbitals brings, so the crystal may be unstable against one.", "The values with spin–orbit coupling rest on a further run, with no atom moved and the spins started along c. All the others leave it out. With Pa to Cm we haven't tested the coupling's effect on the formation energy against measurement, and it can differ much between functionals and between programs.", "The hull is built from a list of measured and predicted phases of these elements, in the same method. Most of those were relaxed by a learned potential and then loosely by DFT, which in a few left the potential's cell as it was.", "In our tests the cohesive energies of 22 transition metals missed by 0.4 eV per atom on average, and a compound carries its elements' errors in proportion.", "In our tests the cohesive energies of Th to Cm missed by up to 1 eV per atom.", "The states at the Fermi level are averaged over about 0.1 eV.", "A label such as Li1 counts that element's sites, in the structure's order.", "The formation energy is relative to bcc Li, hcp Y (ferromagnetic in r²SCAN+rVV10, unlike the real metal; the moments lower that metal by about 40 meV per Y atom), tetragonal Pa and trigonal Te.", "Our list of phases has no other structure of this formula, so none was compared.", "Few compounds of Pa have been made, so a missing competing phase is likelier than usual.", "A partly filled 5f shell has several states in r²SCAN, and a calculation can end in one that is up to 0.1 eV per atom above the lowest, with another gap and another ranking of the magnetic orders. In our tests, r²SCAN's volumes for metals with moments on uranium, plutonium or americium ran from 6% too small to 15% too large.", "Protactinium has no stable isotope, so this crystal is radioactive.", "DFT can miss strong correlation in the 5f bands of protactinium, so the real states at the Fermi level may be quite different.", "r²SCAN+rVV10 can give a metal moments that are too large, or that the real one lacks, and can choose the wrong order."], "caution": "Some of these results are doubtful; see the notes after them.", "values": {"formation_energy_eV_per_atom": -1.346, "energy_above_hull_meV_per_atom": 29, "cohesive_energy_eV_per_atom": 4.3, "band_gap_eV": 0.0, "states_at_fermi_level_per_eV_per_atom": 0.48, "unenhanced_sommerfeld_coefficient_mJ_per_K2_per_mol_of_atoms": 1.13, "density_g_per_cm3": 5.79, "volume_Å3_per_atom": 28.56, "magnetic_order": "antiferromagnetic", "kind_of_order_is_decided_in_this_method": true, "net_moment_μB_per_formula_unit": 0.0, "formation_energy_with_spin_orbit_eV_per_atom": -1.341, "band_gap_with_spin_orbit_eV": 0.0, "states_at_fermi_level_with_spin_orbit_per_eV_per_atom": 0.54, "dimensions_of_bonding": 3, "is_polar": false, "nearest_neighbours_Å": {"Li–Te": 3.0, "Y–Te": 3.08, "Pa–Te": 3.11}, "neighbours": {"Li1": "6 Te (2 at 3.00 and 4 at 3.03 Å) [LiTe₆ octahedron]", "Li2": "6 Te (2 at 3.00 and 4 at 3.03 Å) [LiTe₆ octahedron]", "Y": "6 Te (4 at 3.08 and 2 at 3.09 Å) [YTe₆ octahedron]", "Pa": "6 Te (4 at 3.11 and 2 at 3.12 Å) [PaTe₆ octahedron]", "Te1": "3 Li (1 at 3.00 and 2 at 3.03 Å), 2 Y at 3.09 Å and 1 Pa at 3.12 Å", "Te2": "3 Li (1 at 3.00 and 2 at 3.03 Å), 2 Y at 3.08 Å and 1 Pa at 3.11 Å"}, "lowest_mixture_of_other_formulas": [{"formula": "LiYTe2", "space_group": "R-3m", "share_of_atoms": 0.667, "formation_energy_eV_per_atom": -1.532, "structure_is_by_analogy": true}, {"formula": "Pa7Te12", "space_group": "P-6", "share_of_atoms": 0.195, "formation_energy_eV_per_atom": -1.039, "structure_is_by_analogy": true}, {"formula": "Li2Te", "space_group": "Fm-3m", "share_of_atoms": 0.125, "formation_energy_eV_per_atom": -1.178, "structure_is_from": "the Materials Project"}, {"formula": "Pa7Te", "space_group": "Fm-3m", "share_of_atoms": 0.013, "formation_energy_eV_per_atom": -0.245, "structure_is_from": "Alexandria"}], "energy_above_that_mixture_meV_per_atom": 29}, "structure": {"cell": {"a": 7.498, "b": 12.965, "c": 7.481, "beta": 109.53}, "sites": [["Li", "2a", 0, 0, 0], ["Li", "4g", 0, 0.3334, 0], ["Y", "4h", 0, 0.1674, 0.5], ["Pa", "2d", 0, 0.5, 0.5], ["Te", "4i", 0.2493, 0, 0.7588], ["Te", "8j", 0.2449, 0.1681, 0.2407]], "relaxed_in": "r²SCAN+rVV10", "before_relaxation": {"source": "a calculated one from the Alexandria database", "space_group": "C2/m", "cell": {"a": 7.466, "b": 12.93, "c": 7.547, "beta": 109.25}, "sites": [["Li", "2a", 0, 0, 0], ["Li", "4g", 0, 0.3324, 0], ["Y", "4h", 0, 0.1665, 0.5], ["Pa", "2d", 0, 0.5, 0.5], ["Te", "4i", 0.2527, 0, 0.7594], ["Te", "8j", 0.2466, 0.1669, 0.2405]]}}, "notes_on_the_results": {"notes": ["Through its 6 Te, each Li shares edges with 6 Li, 4 Y and 2 Pa, and corners with 4 Y and 2 Pa. Through its 6 Te, Y shares edges with 6 Li, 3 Y and 3 Pa, and corners with 6 Li. Through its 6 Te, Pa shares edges with 6 Li and 6 Y, and corners with 6 Li.", "The moments on protactinium are the spins alone, without the orbital moment, which opposes the spin and is usually as large or larger. The real moments on protactinium, and their order, may be quite different, and in many such metals they vanish."]}, "run_times": {"relaxation_and_ground_state": ["The learned potential PET-MAD, first guess at the structure, which DFT may not use (12 atoms): 13 s on 4 vCPUs (AMD EPYC).", "r²SCAN+rVV10 single point (12 atoms, 3×3×3 k-mesh, spin-polarised): 33 s on 4 vCPUs (Intel Xeon).", "r²SCAN+rVV10 single point, 8 runs: from 6 s (12 atoms, 135 k-points, light settings) to 2.5 min (24 atoms, 96 k-points, spin-polarised, light settings) on 16 vCPUs (Intel Xeon), summing to 8.3 min.", "r²SCAN+rVV10 relaxation (12 atoms, 5×5×5 k-mesh, spin-polarised, 6 steps): 3.9 min on 16 vCPUs (Intel Xeon).", "r²SCAN+rVV10 single point, 6 runs (spin-polarised): from 53 s (12 atoms, 180 k-points, light settings) to 6.2 min (12 atoms, 256 k-points) on 16 vCPUs (Intel Xeon), summing to 15 min.", "r²SCAN+rVV10 relaxation (24 atoms, 60 k-points, spin-polarised, 4 steps): 72 s on 16 vCPUs (Intel Xeon).", "r²SCAN+rVV10 single point with band energies (24 atoms, 144 k-points, bands at 146 k-points, spin-polarised): 7.4 min on 32 vCPUs (Intel Xeon).", "r²SCAN+rVV10 single point with band energies (24 atoms, 144 k-points, bands at 146 k-points, spin-polarised): 3.6 min on 16 vCPUs (Intel Xeon).", "r²SCAN+rVV10 single point with density of states (24 atoms, 32 k-points, 256-point k-mesh for the density of states, spin-polarised): 6.2 min on 16 vCPUs (Intel Xeon).", "r²SCAN+rVV10+SOC single point with density of states (24 atoms, 32 k-points, 256-point k-mesh for the density of states): 7.2 min on 16 vCPUs (Intel Xeon).", "Together these used 16 vCPU-hours."]}}